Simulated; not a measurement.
{"formula": "Ba2Zn5Si3", "space_group": "P4mm", "property": "relaxed structure and formation energy", "method": {"name": "r²SCAN", "program": "dft", "known_error": "On alloys and other crystals with few anions or none in our tests, it missed measured formation enthalpies by 0.05 eV per atom and volumes by 1.5% on average. Its competing phases and elements may have used any of our builds. Put on one zero, their energies agreed within 0.13 meV per atom in nine of ten, but about one magnetic run in fifty ended in another state."}, "notes": ["A learned potential took the relaxation's first steps, and DFT finished it. No distortion of lower symmetry was looked for, except any that an order of spins or orbitals brings, so the crystal may be unstable against one.", "The hull is built from a list of measured and predicted phases of these elements, in the same method. Most of those were relaxed by a learned potential and then loosely by DFT, which in a few left the potential's cell as it was.", "The states at the Fermi level are averaged over about 0.1 eV.", "A label such as Ba1 counts that element's sites, in the structure's order.", "The formation energy is relative to bcc Ba, hcp Zn and diamond Si.", "Our list of phases has no other structure of this formula, so none was compared."], "values": {"formation_energy_eV_per_atom": -0.324, "energy_above_hull_meV_per_atom": 31, "cohesive_energy_eV_per_atom": 2.87, "band_gap_eV": 0.0, "states_at_fermi_level_per_eV_per_atom": 0.26, "unenhanced_sommerfeld_coefficient_mJ_per_K2_per_mol_of_atoms": 0.61, "density_g_per_cm3": 5.5, "volume_Å3_per_atom": 20.69, "magnetic_order": "none", "dimensions_of_bonding": 3, "is_polar": true, "nearest_neighbours_Å": {"Si–Si": 2.5, "Zn–Si": 2.59, "Ba–Si": 3.35}, "neighbours": {"Ba1": "8 Si (4 at 3.35 and 4 at 3.38 Å) and 8 Zn (4 at 3.39 and 4 at 3.46 Å) [1 more Si at 3.93 Å]", "Ba2": "4 Si at 3.36 Å and 12 Zn (4 at 3.40, 4 at 3.42 and 4 at 3.54 Å) [1 more Si at 3.98 Å]", "Zn1": "1 Si at 2.59 Å, 4 Zn at 2.63 Å and 4 Ba at 3.40 Å", "Zn2": "4 Si at 2.59 Å, 4 Zn at 3.12 Å and 4 Ba (2 at 3.39 and 2 at 3.42 Å)", "Zn3": "2 Si at 2.60 Å, 6 Zn (2 at 2.63 and 4 at 3.12 Å) and 4 Ba (2 at 3.46 and 2 at 3.54 Å)", "Si1": "5 Zn at 2.59 Å and 4 Ba at 3.36 Å [1 more Ba at 3.93 Å]", "Si2 and Si3": "1 Si at 2.50 Å, 4 Zn at 2.59 to 2.60 Å and 4 Ba at 3.35 to 3.38 Å [more Ba from 3.98 Å]"}, "lowest_mixture_of_other_formulas": [{"formula": "BaZn2Si2", "space_group": "I4/mmm", "share_of_atoms": 0.353, "formation_energy_eV_per_atom": -0.352, "structure_is_from": "the Materials Project"}, {"formula": "BaZn13", "space_group": "Fm-3c", "share_of_atoms": 0.329, "formation_energy_eV_per_atom": -0.216, "structure_is_from": "the Materials Project"}, {"formula": "Ba2ZnSi3", "space_group": "Fmmm", "share_of_atoms": 0.318, "formation_energy_eV_per_atom": -0.501, "structure_is_from": "Alexandria"}], "energy_above_that_mixture_meV_per_atom": 31}, "structure": {"cell": {"a": 4.414, "c": 10.62}, "sites": [["Ba", "1a", 0, 0, 0], ["Ba", "1b", 0.5, 0.5, 0.4884], ["Zn", "1a", 0, 0, 0.6145], ["Zn", "2c", 0.5, 0, 0.2421], ["Zn", "2c", 0.5, 0, 0.7492], ["Si", "1a", 0, 0, 0.3703], ["Si", "1b", 0.5, 0.5, 0.1138], ["Si", "1b", 0.5, 0.5, 0.8785]], "relaxed_in": "r²SCAN", "before_relaxation": {"source": "a guess, made by putting other elements into another crystal's structure, and relaxing or resizing it with learned potentials", "space_group": "P4mm", "cell": {"a": 4.414, "c": 10.537}, "sites": [["Ba", "1a", 0, 0, 0], ["Ba", "1b", 0.5, 0.5, 0.4948], ["Zn", "1a", 0, 0, 0.6168], ["Zn", "2c", 0.5, 0, 0.243], ["Zn", "2c", 0.5, 0, 0.7508], ["Si", "1a", 0, 0, 0.3711], ["Si", "1b", 0.5, 0.5, 0.1139], ["Si", "1b", 0.5, 0.5, 0.881]]}}, "notes_on_the_results": {"notes": ["The relaxed crystal is itself among the listed phases, one built by analogy with a form of Sr₂Zn₅Si₃.", "No lower state came from starting with parallel spins.", "Its electrons could fill whole bands, but these overlap the next by at least 1.45 eV."]}, "run_times": {"relaxation_and_ground_state": ["The learned potential PET-MAD, first guess at the structure, which DFT may not use (10 atoms): 10 s on 4 vCPUs (Intel Xeon).", "r²SCAN single point, 5 runs (10 atoms): from 11 s (192 k-points, light settings) to 21 s (432 k-points) on 4 vCPUs (AMD EPYC), summing to 86 s.", "r²SCAN relaxation (10 atoms, 196 k-points, 5 steps): 9 s on 16 vCPUs (AMD EPYC).", "r²SCAN single point with band energies (10 atoms, 256 k-points, bands at 121 k-points): 12 s on 16 vCPUs (AMD EPYC).", "Together these used 12 vCPU-minutes."]}}